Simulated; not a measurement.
{"formula": "NbNiRhIr", "space_group": "Pmmm", "property": "magnetic ground state among collinear orders", "method": {"name": "r²SCAN", "program": "dft", "known_error": "On metals of V to Ni other than oxides and halides in our tests, it told rightly whether a magnet has a net moment or is an antiferromagnet in 82 of 96, made strong magnets' net moments 14% too large on average, and gave moments to 13 of 22 that have no magnetic order. Its competing phases and elements may have used any of our builds. Put on one zero, their energies agreed within 0.13 meV per atom in nine of ten, but about one magnetic run in fifty ended in another state."}, "notes": ["The moments are spins alone, and a site's is that within a sphere whose radius is about 0.4 of its atom's shortest bond.", "The values with spin–orbit coupling rest on a further run, with no atom moved and the spins started along c. All the others leave it out.", "Moments that are too large can reverse the polarisation's sign, as they do in iron.", "In our tests r²SCAN made most magnetic metals' net moments too large, a few by over half. A weak moment can be several times too large, and even a large one may not be real."], "caution": "Some of these results are doubtful; see the notes after them.", "values": {"magnetic_order": "ferromagnetic", "kind_of_order_is_decided_in_this_method": true, "net_moment_μB_per_formula_unit": 0.68, "magnetisation_T": 0.14, "site_moments_μB": {"Nb": -0.09, "Ni": 0.48, "Rh": 0.22, "Ir": 0.17}, "spin_polarisation_at_fermi_level_percent": -44, "with_spin_orbit": {"sizes_of_spin_moments_μB": {"Ni": 0.47, "Rh": 0.22, "Ir": 0.16}, "net_spin_moment_μB_per_formula_unit": 0.67}, "without_it_on_the_same_k_points": {"sizes_of_spin_moments_μB": {"Ni": 0.49, "Rh": 0.22, "Ir": 0.17}, "net_spin_moment_μB_per_formula_unit": 0.69}, "list_of_orders": [{"order": "parallel spins", "energy_meV_per_magnetic_atom": 0}, {"order": "spins opposed in all of the Ni–Ni pairs at 3.70 Å (0.2 μB on Ni and no moment on Rh)", "energy_meV_per_magnetic_atom": 30}, {"order": "no moments", "energy_meV_per_magnetic_atom": 33}]}, "structure": {"cell": {"a": 3.7, "b": 3.881, "c": 3.876}, "sites": [["Nb", "1a", 0, 0, 0], ["Ni", "1g", 0, 0.5, 0.5], ["Rh", "1f", 0.5, 0.5, 0], ["Ir", "1d", 0.5, 0, 0.5]], "relaxed_in": "r²SCAN", "starting_structure": "a calculated one from the Alexandria database"}, "ground_state": {"method": "r²SCAN", "program": "dft", "energy_above_hull_meV_per_atom": 27}, "notes_on_the_results": {"notes": ["By their coarse meshes of k-points, the list's energies can be several meV off.", "The polarisation is averaged over about 0.1 eV, and is negative since it favours the minority spin.", "This is the lowest state found from 11 collinear starts. The list's distances and energies, per Ni, are from rougher runs with fewer k-points, on the structure relaxed from parallel spins. With the two compared states relaxed and with the full k-points, the best other state lies 33 meV per Ni higher."]}}